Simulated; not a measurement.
{"formula": "Ba2Ca2Sb2F", "space_group": "I4/mmm", "property": "relaxed structure and formation energy", "method": {"name": "r²SCAN+rVV10", "program": "dft", "known_error": "On compounds with a large volume per atom in our tests, it missed measured formation enthalpies by 0.06 eV per atom and volumes by 1.7% on average. Its competing phases and elements may have used any of our builds. Put on one zero, their energies agreed within 0.13 meV per atom in nine of ten, but about one magnetic run in fifty ended in another state."}, "notes": ["A learned potential took the relaxation's first steps, and DFT finished it. No distortion of lower symmetry was looked for, except any that an order of spins or orbitals brings, so the crystal may be unstable against one.", "The values with spin–orbit coupling rest on a further run, with no atom moved and the spins started along c. All the others leave it out.", "The hull is built from a list of measured and predicted phases of these elements, in the same method. Most of those were relaxed by a learned potential and then loosely by DFT, which in a few left the potential's cell as it was.", "The states at the Fermi level are averaged over about 0.1 eV.", "The formation energy is relative to bcc Ba, fcc Ca, rhombohedral Sb and F₂ molecules.", "Our list of phases has no other structure of this formula, so none was compared.", "r²SCAN+rVV10 can give a metal moments that are too large, or that the real one lacks, and can choose the wrong order."], "caution": "Some of these results are doubtful; see the notes after them.", "values": {"formation_energy_eV_per_atom": -1.86, "energy_above_hull_meV_per_atom": 21, "cohesive_energy_eV_per_atom": 4.05, "band_gap_eV": 0.0, "states_at_fermi_level_per_eV_per_atom": 0.52, "unenhanced_sommerfeld_coefficient_mJ_per_K2_per_mol_of_atoms": 1.21, "density_g_per_cm3": 4.78, "volume_Å3_per_atom": 30.61, "magnetic_order": "ferromagnetic", "kind_of_order_is_decided_in_this_method": false, "net_moment_μB_per_formula_unit": 0.97, "formation_energy_with_spin_orbit_eV_per_atom": -1.86, "band_gap_with_spin_orbit_eV": 0.0, "states_at_fermi_level_with_spin_orbit_per_eV_per_atom": 0.51, "dimensions_of_bonding": 3, "is_polar": false, "nearest_neighbours_Å": {"Ca–F": 2.43, "Ba–F": 3.25, "Ca–Sb": 3.26}, "neighbours": {"Ba": "1 F at 3.25 Å and 5 Sb (4 at 3.61 and 1 at 3.64 Å)", "Ca": "2 F at 2.43 Å (180° apart) and 4 Sb at 3.26 Å", "Sb": "4 Ca at 3.26 Å and 5 Ba (4 at 3.61 and 1 at 3.64 Å)", "F": "4 Ca at 2.43 Å and 2 Ba at 3.25 Å [FCa₄Ba₂ octahedron]"}, "shortest_distances_of_other_pairs_Å": {"Ca–Ca": 3.44}, "lowest_mixture_of_other_formulas": [{"formula": "BaCaSbF", "space_group": "P2_1/c", "share_of_atoms": 0.571, "formation_energy_eV_per_atom": -2.424, "structure_is_from": "our own calculations"}, {"formula": "BaCaSb", "space_group": "I4/mmm", "share_of_atoms": 0.429, "formation_energy_eV_per_atom": -1.156, "structure_is_from": "our own calculations"}], "energy_above_that_mixture_meV_per_atom": 21}, "structure": {"cell": {"a": 4.865, "c": 18.109}, "sites": [["Ba", "4e", 0, 0, 0.1794], ["Ca", "4c", 0, 0.5, 0], ["Sb", "4e", 0, 0, 0.3803], ["F", "2a", 0, 0, 0]], "relaxed_in": "r²SCAN+rVV10", "before_relaxation": {"source": "a guess, made by putting other elements into another crystal's structure, and relaxing or resizing it with learned potentials", "space_group": "I4/mmm", "cell": {"a": 4.925, "c": 18.077}, "sites": [["Ba", "4e", 0, 0, 0.178], ["Ca", "4c", 0, 0.5, 0], ["Sb", "4e", 0, 0, 0.3791], ["F", "2a", 0, 0, 0]]}}, "notes_on_the_results": {"notes": ["A rougher run with slight opposed spins ended close enough in energy to parallel spins that those may not be the lowest, so the kind of order isn't decided.", "The relaxed crystal is itself among the listed phases, one built by analogy with a form of Ba₂Ca₂Sb₂H."]}, "run_times": {"relaxation_and_ground_state": ["The learned potential PET-MAD, first guess at the structure, which DFT may not use (7 atoms): 10 s on 4 vCPUs (AMD EPYC).", "r²SCAN+rVV10 single point, 9 runs: from 8 s (7 atoms, 147 k-points, light settings) to 24 s (14 atoms, 72 k-points, spin-polarised, light settings) on 4 vCPUs (AMD EPYC), summing to 2.1 min.", "r²SCAN+rVV10 single point, 3 runs (spin-polarised): from 9 s to 11 s (both of those: 14 atoms, 72 k-points, light settings) on 16 vCPUs (AMD EPYC), summing to 30 s.", "r²SCAN+rVV10 relaxation, 2 runs (7 atoms, 243 k-points): 9 s (4 steps) and 14 s (spin-polarised, 5 steps) on 16 vCPUs (AMD EPYC).", "r²SCAN+rVV10 single point with band energies, 3 runs (7 atoms, 392 k-points, spin-polarised): from 9 s (bands at 6 k-points) to 16 s (bands at 127 k-points) on 16 vCPUs (AMD EPYC), summing to 35 s.", "r²SCAN+rVV10 single point with density of states (7 atoms, 147 k-points, 1,176-point k-mesh for the density of states, spin-polarised): 13 s on 16 vCPUs (AMD EPYC).", "r²SCAN+rVV10+SOC single point with density of states (7 atoms, 147 k-points, 1,176-point k-mesh for the density of states): 30 s on 16 vCPUs (AMD EPYC).", "Together these used 44 vCPU-minutes."]}}